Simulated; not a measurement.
{"formula": "Bi2Se3", "space_group": "P2_1/m", "property": "large polarons", "method": {"name": "r²SCAN+rVV10, by Fröhlich's model and Feynman's solution of it, from the band masses, the Born charges and the vibrations at Γ, with the response to a field in r²SCAN", "program": "dft", "known_error": "In our tests on six simple semiconductors and halides, the electrons' coupling lay within 20% of the value that follows from measurements in five (listed by Devreese, arXiv:cond-mat/0004497) and was half of it in CuCl (whose measured phonon we took from memory), and holes, edges of d or f bands and compounds of Pb, Bi or Po weren't tested."}, "notes": ["Spin–orbit coupling is left out. Where an edge is made of the levels of Bi or Se, other than s levels, it can change that carrier's mass severalfold, and the other values change with the mass.", "Masses are in electron masses, at the polar phonons' energy from each band edge, and α is the Fröhlich coupling. The model leaves out short-range forces, which can trap a carrier whatever its α.", "Here k is in the reciprocal vectors of the cell that is given.", "The remaining notes are on the crystal's structure and ground state.", "The ground state's two gaps alone don't show whether spin–orbit coupling has inverted the bands.", "Without spin–orbit coupling, the gap in r²SCAN+rVV10 of a compound of Pb, Bi or Po can be far wider than the real one, as it is in PbTe and Bi₂Te₃.", "With spin–orbit coupling a gap in r²SCAN+rVV10 is usually too narrow, unless the bands are inverted, so it needn't be nearer the real one than the gap without."], "caution": "Some of these results are doubtful; see the notes after them.", "structure": {"cell": {"a": 7.186, "b": 4.129, "c": 10.518, "beta": 99.43}, "sites": [["Bi", "2e", 0.1417, 0.25, 0.1412], ["Bi", "2e", 0.2668, 0.25, 0.5168], ["Se", "2e", 0.5306, 0.25, 0.3313], ["Se", "2e", 0.7614, 0.25, 0.0248], ["Se", "2e", 0.9483, 0.25, 0.6626]], "relaxed_in": "r²SCAN+rVV10", "starting_structure": "a calculated one from the Open Quantum Materials Database"}, "values": {"electron_frohlich_coupling": 0.656, "electron_polaron_binding_meV": 12, "electron_polaron_mass_m_e": 0.19, "hole_frohlich_coupling": 1.63, "hole_polaron_binding_meV": 30, "hole_polaron_mass_m_e": 1.3, "mean_longitudinal_polar_phonon_meV": 18}, "ground_state": {"method": "r²SCAN+rVV10", "program": "dft", "energy_above_hull_meV_per_atom": 36, "magnetic_order": "none"}, "notes_on_the_results": {"notes": ["ε∞ is 13.13 and ε₀ is 52.3, and 1/ε∞ − 1/ε₀, as a mean over directions, is 0.0568. The longitudinal polar modes that screen most lie between 13 and 23 meV.", "Electrons, at Γ: the conductivity mass is 0.17, and α uses ⟨√m⟩² = 0.17. Summed over the polar modes, α is 0.66, and with a mean phonon of 18 meV the length √(ħ/2mω) is 34.7 Å. The polaron is bound by 12.1 meV, and its mass is 0.19. Another valley at a point near k = (0.2, 0, 0.36), 0.09 eV further from the gap, is left out.", "Holes, at a point near k = (0, 0.27, 0): the conductivity mass is 0.92, and α uses ⟨√m⟩² = 1.1. Summed over the polar modes, α is 1.63, and with a mean phonon of 18 meV the length √(ħ/2mω) is 14.0 Å. The polaron is bound by 30.2 meV, and its mass is 1.3. With the band's anisotropy, the coupling is taken to add to the polaron's mass as α = 1.90 would in a round band. By direction and band, the masses run from about 0.63 to 4.1 or more, so one mass stands for them only roughly. Another valley at a point near k = (0, 0.04, 0), 0.09 eV further from the gap, is left out.", "With so narrow a calculated gap, ε∞ and a light band's mass can be far off, and the polarons' values with them.", "Spin–orbit coupling more than halves the gap in r²SCAN+rVV10, so these values, which leave it out, may be far off.", "The remaining notes are on the crystal's structure and ground state.", "The crystal lies 36 meV per atom above another structure of this formula, a measured one (COD 9011965) in space group R-3m."]}, "run_times": {"this_property": ["r²SCAN+rVV10 finite-difference Γ-point phonons with their ground state (10 atoms, 80 k-points): 1.7 min on 16 vCPUs (AMD EPYC).", "r²SCAN DFPT permittivity and Born charges with their ground state (10 atoms, 80 k-points, further k-points of its own for the field's response): 1.7 min on 16 vCPUs (AMD EPYC).", "r²SCAN+rVV10 single point with band energies, 4 runs (10 atoms, 80 k-points): from 9 s (bands at 35 k-points) to 16 s (bands at 197 k-points) on 16 vCPUs (AMD EPYC), summing to 44 s.", "r²SCAN+rVV10 single point with band energies, 4 runs (10 atoms, 80 k-points): from 11 s (bands at 16 k-points) to 14 s (bands at 10 k-points) on 4 vCPUs (AMD EPYC), summing to 48 s.", "Together these used 69 vCPU-minutes."]}}